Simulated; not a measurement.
{"formula": "WNi6Rh", "space_group": "I4/mmm", "property": "electric field gradients and quadrupole couplings", "method": {"name": "r²SCAN", "program": "our DFT code", "known_error": "In our tests on 74 crystals, none a known magnet or with a U, 83 quadrupole couplings lay typically 10% from the measured ones, but small ones can be far off, and in four salts with nearly degenerate d orbitals Fe's Mössbauer splittings were mostly 1.6 to 3 times too large."}, "notes": ["The gradients are for atoms at rest. Vzz is the tensor's principal value of largest size. A coupling is the size of eQVzz/h, for the isotope's tabulated quadrupole moment Q (Stone, IAEA, INDC(NDS)-0833, 2021). A site's number counts its element's sites in the structure's order.", "Spin–orbit coupling is left out, which can move the gradients at and beside W. In our tests it moved some heavy elements' by next to nothing, and Bi's in Bi₂Se₃ by over half.", "We haven't compared a gradient at W with measurement, so the known error doesn't cover it.", "The gradients are those of the magnetic state, whose order, uneven filling of the orbitals or slight distortion can give a site a gradient or an asymmetry that the structure's symmetry forbids. Where it makes a site's atoms differ, the largest is given. An NQR line leaves out the hyperfine field of that order, which would split it.", "The remaining notes are on the crystal's structure and ground state.", "r²SCAN can give a metal moments that are too large, or that the real one lacks, and can choose the wrong order."], "caution": "Some of these results are doubtful; see the notes after them.", "values": {"sites": {"W": {"Vzz_1e21_V_per_m2": 0.33, "asymmetry": 0.0}, "Ni1": {"Vzz_1e21_V_per_m2": -1.42, "asymmetry": 0.0, "Vzz_axis": "along c", "isotope": "61Ni", "quadrupole_coupling_size_MHz": 5.55, "highest_NQR_line_MHz": 2.77}, "Ni2": {"Vzz_1e21_V_per_m2": -1.39, "asymmetry": 0.67, "Vzz_axis": "at right angles to c", "isotope": "61Ni", "quadrupole_coupling_size_MHz": 5.45, "highest_NQR_line_MHz": 2.92}, "Rh": {"Vzz_1e21_V_per_m2": -6.1, "asymmetry": 0.0}}}, "structure": {"cell": {"a": 3.649, "c": 13.884}, "sites": [["W", "2a", 0, 0, 0], ["Ni", "4e", 0, 0, 0.2523], ["Ni", "8g", 0, 0.5, 0.1303], ["Rh", "2b", 0, 0, 0.5]], "relaxed_in": "r²SCAN", "starting_structure": "a calculated one from the Alexandria database"}, "ground_state": {"method": "r²SCAN", "program": "our DFT code", "energy_above_hull_meV_per_atom": 79, "magnetic_order": "ferromagnetic"}, "notes_on_the_results": {"notes": ["By Löwdin's projections, Ni1's d orbitals hold 8.82 electrons, and dxy + dx²−y² − (dxz + dyz)/2 − dz² is −0.06, with z along the axis of Vzz; Ni2's d orbitals hold 8.82 electrons, and dxy + dx²−y² − (dxz + dyz)/2 − dz² is −0.03, with z along the axis of Vzz. These counts move charge from anions to cations, so they compare only between sites with like neighbours, and to about 0.03 electron. A positive imbalance makes Vzz more positive, but uneven p orbitals, which aren't counted, often outweigh it.", "The gradient at Ni1 and Ni2 is less sure than the known error says. In our repeats of gradients over 0.3 × 10²¹ V/m² that passed our other checks, our DFT code's and VASP's sizes differed by over a quarter at 17 of 48 sites of Ni and 12 of 44 of Ir, against 4% of all others.", "At W and Rh, a coarser mesh of k-points may change the gradient by up to a quarter, or by 0.04 × 10²¹ V/m² where it is small."]}, "run_times": {"this_property": ["Our DFT code, r²SCAN single point with electric field gradients, 2 runs (8 atoms, spin-polarised): 36 s (1,944 k-points) and 1.7 min (4,096 k-points) on 16 vCPUs (AMD EPYC).", "Our DFT code, r²SCAN single point (8 atoms, 1,024 k-points, spin-polarised): 1.8 min on 4 vCPUs (AMD EPYC).", "Together these used 44 vCPU-minutes."]}}